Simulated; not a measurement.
{"formula": "ScTaCo4", "space_group": "F-43m", "property": "magnetic ground state among collinear orders", "method": {"name": "r²SCAN", "program": "dft", "known_error": "On metals of V to Ni other than oxides and halides in our tests, it told rightly whether a magnet has a net moment or is an antiferromagnet in 82 of 96, made strong magnets' net moments 14% too large on average, and gave moments to 13 of 22 that have no magnetic order. Its competing phases and elements may have used any of our builds. Put on one zero, their energies agreed within 0.13 meV per atom in nine of ten, but about one magnetic run in fifty ended in another state."}, "notes": ["The moments are spins alone, and a site's is that within a sphere whose radius is about 0.4 of its atom's shortest bond.", "The values with spin–orbit coupling rest on a further run, with no atom moved and the spins started along c. All the others leave it out.", "The polarisation is averaged over about 0.1 eV.", "Moments that are too large can reverse the polarisation's sign, as they do in iron.", "r²SCAN puts the magnetic metals Cr, Fe and Co too low in energy beside many of their compounds, so one that has been made can seem unstable, most of all where that element is among its competing phases.", "In our tests r²SCAN made most magnetic metals' net moments too large, a few by over half. A weak moment can be several times too large, and even a large one may not be real."], "caution": "Some of these results are doubtful; see the notes after them.", "structure": {"cell": {"a": 6.801}, "sites": [["Sc", "4a", 0, 0, 0], ["Ta", "4c", 0.25, 0.25, 0.25], ["Co", "16e", 0.625, 0.625, 0.625]], "relaxed_in": "r²SCAN", "starting_structure": "a calculated one from the Alexandria database"}, "values": {"magnetic_order": "ferromagnetic", "kind_of_order_is_decided_in_this_method": true, "net_moment_μB_per_formula_unit": 4.27, "magnetisation_T": 0.63, "site_moments_μB": {"Sc": -0.26, "Ta": -0.38, "Co": 1.39}, "spin_polarisation_at_fermi_level_percent": 1, "with_spin_orbit": {"sizes_of_spin_moments_μB": {"Sc": 0.25, "Ta": 0.37, "Co": 1.39}, "net_spin_moment_μB_per_formula_unit": 4.28}, "without_it_on_the_same_k_points": {"sizes_of_spin_moments_μB": {"Sc": 0.25, "Ta": 0.38, "Co": 1.39}, "net_spin_moment_μB_per_formula_unit": 4.27}, "list_of_orders": [{"order": "parallel spins", "energy_meV_per_magnetic_atom": 0}, {"order": "spins opposed in 1/4 of the Co–Co pairs at 2.40 Å and half at 4.16 Å", "energy_meV_per_magnetic_atom": 47}, {"order": "spins opposed in 1/3 of the Co–Co pairs at 2.40 Å and 2/3 at 4.16 Å", "energy_meV_per_magnetic_atom": 78}, {"order": "spins opposed in 2/3 of the Co–Co pairs at 2.40 Å and 1/3 at 4.16 Å", "energy_meV_per_magnetic_atom": 116}]}, "ground_state": {"method": "r²SCAN", "program": "dft", "energy_above_hull_meV_per_atom": 70}, "notes_on_the_results": {"notes": ["By their coarse meshes of k-points, the list's energies can be several meV off.", "The opposed moments on Sc and Ta are too small to count in the order's name, and over 0.5 μB they would make it ferrimagnetic.", "This is the lowest state found from nine collinear starts. The list's distances and energies, per Co, are from rougher runs with fewer k-points, on the structure relaxed from parallel spins. With the two compared states relaxed and with the full k-points, the best other state lies 42 meV per Co higher. The list leaves out further states, from +74 up."]}}